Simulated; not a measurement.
{"formula": "Na2UF6", "space_group": "P321", "property": "refractive index and optical absorption", "method": {"name": "r²SCAN+U by independent particles, moved to HSE06's gap, without excitons, local fields, phonons or spin–orbit coupling", "program": "dft", "known_error": "We have no test on magnets, and in our tests on 54 other crystals with direct gaps over 1.2 eV, it missed the refractive index measured below the gap by 3% on average."}, "notes": ["In a magnet one shift for all transitions is crude, and those within an ion's own shell, which colour many such crystals, are missing. Its magnetic order, with its orbitals, has less symmetry than the given structure, and so adds to any difference between polarisations. Domains, or warmth, would average that part out. With uranium, spin–orbit coupling could lower the edge by anything from almost nothing to about 1.2 eV, and no value from this spectrum is corrected for that. If p, d or f levels of uranium form a band edge, spin–orbit coupling mixes them, which can brighten a weak or forbidden transition, though not one that parity forbids, and can shrink the spread between polarisations. r²SCAN+U misplaces the f levels of uranium, so the transitions from or to them are unreliable.", "Spin–orbit coupling, which is left out, splits a partly filled f shell, and may change the gap and this spectrum markedly.", "The onsets share the error of HSE06's gap. We have no test on such magnets, and in our tests on four magnetic dioxides of actinides HSE06 missed the measured gap by 0.3 eV on average.", "The remaining notes are on the crystal's structure and ground state.", "A real form can lie above another if it is made at high pressure or temperature. DFT can also misrank two forms, as r²SCAN puts rutile above anatase, and hcp Co above bcc.", "The ground state's moments on uranium are the spins alone, without the orbital moments that spin–orbit coupling brings. The real moments on uranium, and their order, may be quite different, or they may vanish.", "In our tests on UO₂, CeO₂ and CeF₃, the gap in r²SCAN+U was about 1 to 3 eV too narrow (against the measured gaps in Chen and Kaltsoyannis, J. Phys. Chem. C 126, 11426, 2022; Lukens et al., Chemical Science, 2023; and Itoh et al., Journal of Luminescence, 2009).", "With spin–orbit coupling a gap in r²SCAN+U is usually too narrow, so it needn't be nearer the real one than the gap without.", "r²SCAN+U can choose the wrong magnetic order, or give one to a crystal that really has none."], "caution": "Some of these results are doubtful; see the notes after them.", "values": {"refractive_index_at_long_wavelengths": 1.53, "electronic_permittivity": 2.35, "refractive_index_at_589_nm": 1.54, "refractive_index_at_589_nm_by_polarisation": {"across c": 1.54, "along c": 1.55}, "birefringence_at_long_wavelengths": 0.012, "birefringence_at_589_nm": 0.014, "abbe_number": 66, "onset_of_direct_absorption_at_1_per_μm_eV": 3.74, "onset_above_band_gap_eV": 0.25, "onset_of_direct_absorption_at_10_per_μm_eV": 6.91, "direct_absorption_at_589_nm_per_μm": 0, "efficiency_of_an_ideal_solar_cell_0.5_μm_thick_by_direct_absorption_percent": 0.3}, "structure": {"cell": {"a": 5.935, "c": 3.744}, "sites": [["Na", "2d", "1/3", "2/3", 0.4282], ["U", "1a", 0, 0, 0], ["F", "3e", 0.6241, 0, 0], ["F", "3f", 0.2526, 0, 0.5]], "relaxed_in": "r²SCAN+U (U = 1 eV on uranium)", "starting_structure": "a calculated one from the Materials Project"}, "ground_state": {"method": "r²SCAN+U", "program": "dft", "energy_above_hull_meV_per_atom": 18, "magnetic_order": "antiferromagnetic"}, "notes_on_the_results": {"notes": ["Every transition is moved up by 1.69 eV, which makes the least direct gap 3.50 eV, as in HSE06. That is also its band gap, to within 0.02 eV.", "The transition across r²SCAN+U's least direct gap is forbidden or nearly so: its Kane energy 2|p|²/m is under 0.01 eV. No transition at that point up to 3.0 eV higher has a mean Kane energy of 1 eV.", "Some polarisation reaches 1 per μm at 3.64 eV, but from 5.03 to 5.74 eV none does, and only at 6.72 eV do they all. By axis, it is first reached at 6.61 eV across c and 3.71 eV along c. In between, the strongest absorption falls back to 0.00 per μm, at 4.38 eV.", "Up to 10 eV, the mean ε₂, smoothed by 0.1 eV, has peaks of 0.61 at 7.1 eV, 1.3 at 8.2 eV and 1.4 at 9.3 eV.", "The order of its spins splits polarisations that the given structure makes alike, so the spread of the onsets is unsure, and the birefringence may owe something to that order.", "A weaker band lies below the main absorption, and the onset at 1 per μm may be either's.", "The remaining notes are on the crystal's structure and ground state.", "The crystal lies 18 meV per atom above another structure of this formula, a measured one (COD 1001038) in space group P3.", "An order of the f orbitals strains the crystal by up to 0.7% and shifts atoms by up to 0.02 Å, which is averaged out in the structure that is given."]}, "run_times": {"this_property": ["HSE06 single point with band energies, 2 runs (18 atoms, 36 k-points, bands at 3 k-points, spin-polarised): 3.2 to 3.3 min each on 16 vCPUs (AMD EPYC).", "PBEsol+U single point, 2 runs (18 atoms, 16 k-points, spin-polarised): 9 to 54 s each on 4 vCPUs (AMD EPYC).", "PBEsol+U search for the lowest filling of the orbitals (18 atoms, 16 k-points, spin-polarised, light settings): 1.8 min on 4 vCPUs (AMD EPYC).", "r²SCAN+U single point with independent-particle optics, 2 runs (18 atoms, 160 k-points, spin-polarised): 53 s (1 k-point for the optics, 50 empty bands) and 29 min (75 empty bands, k·p interpolation between the k-points) on 16 vCPUs (AMD EPYC).", "Together these used 9.9 vCPU-hours."]}}